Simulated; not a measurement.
{"formula": "Mn2Rh3Pt3", "space_group": "Pmmm", "property": "magnetocrystalline anisotropy and orbital moments", "method": {"name": "r²SCAN with spin–orbit coupling, in the projected form, by second variation, summed by tetrahedra", "program": "dft", "known_error": "On 20 ferromagnetic metals in our tests, given their measured structures and orders, it had the measured easy direction for 16 and the anisotropy constant within a factor of two for 10, but another order can reverse its sign. r²SCAN has no unique form for spins that can tilt. On 60 random magnets with small cells, in the DFT code but with smearing, older PAW data and coarser k-meshes, the spin–orbit part in its multicollinear form, which we trust less, differed from the projected form's by a median of 21%, and had the other sign for 6. In the projected form, second variation came within 10% of self-consistent runs for 56 of the 58 of those that had both."}, "notes": ["The anisotropy is for 0 K, and includes the dipolar energy. We haven't tested the orbital moments against measurements.", "An element's sites are numbered as they come in the structure.", "The remaining notes are on the crystal's structure and ground state.", "r²SCAN can give a metal moments that are too large, or that the real one lacks, and can choose the wrong order."], "caution": "Some of these results are doubtful; see the notes after them.", "values": {"anisotropy_constant_MJ_per_m3": 0.61, "anisotropy_energy_meV_per_magnetic_atom": 0.22, "easy_axis": "c", "hard_axis": "b", "direction_is_clear_of_the_k_point_error": true, "orbital_moments_μB": {"spins along c": {"Mn": 0.032, "Rh1": -0.013, "Rh2": -0.029}, "spins along a": {"Mn": 0.032, "Rh1": -0.016, "Rh2": -0.031}}}, "structure": {"cell": {"a": 3.851, "b": 3.881, "c": 7.679}, "sites": [["Mn", "2q", 0, 0, 0.2479], ["Rh", "1b", 0.5, 0, 0], ["Rh", "1d", 0.5, 0, 0.5], ["Rh", "1e", 0, 0.5, 0], ["Pt", "1g", 0, 0.5, 0.5], ["Pt", "2t", 0.5, 0.5, 0.2467]], "relaxed_in": "r²SCAN", "starting_structure": "a calculated one from the Alexandria database"}, "ground_state": {"method": "r²SCAN", "program": "dft", "energy_above_hull_meV_per_atom": 21, "magnetic_order": "antiferromagnetic"}, "notes_on_the_results": {"notes": ["In the calculated order, spins are parallel out to 3.85 Å, and opposed in 2/3 of the Mn–Mn pairs at 3.88 Å and in none at 5.41 Å. The real crystal's pattern can be another.", "Spin–orbit coupling is added to the collinear state by second variation. In r²SCAN the spin moments within atomic spheres are Mn ±3.94, Rh1 ±0.18, Rh2 ±0.13 μB.", "The easiest direction is c. Spins along a cost 0.218 meV per magnetic atom more, and along b, the hardest, 2.849. The barrier between the first two is K = 0.61 MJ/m³, to within about 0.15 from the k-points and how they are summed.", "In meV per magnetic atom, the energy along a less that along c is made of +0.108 from spin–orbit coupling in second variation with smearing, +0.109 from removing the smearing and +0.000 from the dipolar fields between the atoms (without a sample's shape). Half the change in each element's spin–orbit energy is Mn +0.064, Rh −0.170, Pt +0.334. That splits what two elements cause together equally between them, and would add up to the first part if second order were exact. Here the shares add up to +0.228, which is far from it, so they are at best a rough guide to which element causes the anisotropy.", "Orbital moments are means over a site's atoms, projected on orthogonalised (Löwdin) atomic orbitals, in second variation, and positive where parallel to the atom's spin.", "The elements' parts add up to far more than the first part, as second order isn't enough, so second variation may be far off a self-consistent result.", "The dipolar part is summed over the spin density of the run without spin–orbit coupling. It leaves out each atom's field on itself, taking an atom to be all the points that lie nearest to it.", "In its projected form, r²SCAN sees the spin density only along the direction that is being tested, so a tilt of the spins away from that direction has no exchange field.", "The finest k-mesh has 6,750 points. The directions' energies are summed on it by tetrahedra, which have no smearing but converge more slowly with the k-mesh. The density, the spin and orbital moments and the elements' shares have a Gaussian smearing of 0.1 eV. The PAW data and the cutoff, of 627 eV, are the defaults of the DFT code."]}, "run_times": {"this_property": ["r²SCAN single point (16 atoms, 250 k-points, spin-polarised): 94 s on 8 vCPUs (Intel Xeon).", "NumPy and SciPy, dipolar sum over the spin density: 13 s on 8 vCPUs (Intel Xeon).", "r²SCAN single point with force-theorem magnetic anisotropy, continued from the converged state, 2 runs (16 atoms, 250 k-points, spin-polarised): 20 min (2,000-point k-mesh for the non-self-consistent bands) and 39 min (6,750-point k-mesh for the non-self-consistent bands) on 8 vCPUs (Intel Xeon).", "Together these used 8.0 vCPU-hours."]}}